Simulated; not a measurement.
{"formula": "Y3V2N6", "space_group": "I4/mmm", "property": "optical response and colour of a metal", "method": {"name": "r²SCAN", "program": "dft", "known_error": "In our tests on 21 metals, its reflectance near 633 nm missed the measured one by 4 percentage points in the median, but by 19 to 28 in copper, TiN and AuAl₂, and in an earlier test by 38 in VN."}, "notes": ["The spectrum is that of independent particles, without local fields or spin–orbit coupling. The free electrons' damping isn't calculated, but taken as 0.1 eV. The transitions between bands are smeared by 0.1 eV, and their lifetimes, which would smooth peaks and dips, are left out.", "A reflectance is a flat surface's at normal incidence, and the colour is that of its mirror reflection in daylight. They and ε are means over polarisations. The film is free-standing and has that mean ε, and the sunlight is AM1.5G. The sphere is far smaller than the wavelength, and a value for a range is a mean over photon energy.", "The lowest plasmon is taken as the first energy at which ε₁ rises through zero with an ε₂ under 2, or under 5 if that zero is sharp. The strongest peak of energy loss can lie far higher. Over 8 eV ε₁ often grazes zero, so the plasmon can be many eV wide, and another zero could have counted. Its energy hasn't been tested against measurement."], "values": {"unscreened_plasma_energy_of_free_electrons_eV": 2.85, "least_unscreened_plasma_energy_over_polarisations_eV": 1.05, "polarisation_of_plasmon_and_onset": "across c", "lowest_plasmon_eV": 12.97, "interband_onset_eV": null, "reflectance_percent": {"450 nm": 40, "550 nm": 38, "633 nm": 36, "650 nm": 36}, "permittivity_at_633_nm": {"ε1": 13, "ε2": 7.7}, "interband_ε2": {"0.5 eV": 2.7, "0.75 eV": 4.5, "1 eV": 4.1, "1.25 eV": 3.1, "1.5 eV": 2.5, "2 eV": 8.1, "3 eV": 13, "5 eV": 6.0}, "colour_CIELAB": {"L*": 68, "a*": 1, "b*": -2, "C*": 2}, "sunlight_absorbed_by_an_opaque_piece_percent": 64, "daylight_through_a_10_nm_film_percent": 37, "width_of_hyperbolic_range_eV": 0.6, "absorption_of_a_small_sphere_in_water_um2_per_um3": {"400 to 700 nm": 10, "700 to 1350 nm": 5.9}, "mean_interband_ε2_from_800_to_2500_nm": 3.5}, "structure": {"cell": {"a": 3.788, "c": 18.703}, "sites": [["Y", "2a", 0, 0, 0], ["Y", "4e", 0, 0, 0.1768], ["V", "4e", 0, 0, 0.3965], ["N", "4e", 0, 0, 0.3011], ["N", "8g", 0, 0.5, 0.085]], "relaxed_in": "r²SCAN", "starting_structure": "a calculated one from the Open Quantum Materials Database"}, "ground_state": {"method": "r²SCAN", "program": "dft", "energy_above_hull_meV_per_atom": 0, "magnetic_order": "none"}, "notes_on_the_results": {"notes": ["The free electrons' plasma energy is 2.85 eV (3.4 across c and 1.0 along c). The plasmon is given for light polarised across c, where the crystal conducts best. That polarisation's ε₁ first rises through zero at 1.03 eV, but with an ε₂ of 3.0 that is too damped to count as a plasmon. With such a loss a zero counts only if its width is under a fifth of its energy, and this one's width is 0.23 eV, which depends on the assumed damping. The lowest zero that is sharp, or has little loss, is the plasmon at 12.97 eV.", "Up to 8 eV, the mean ε₂ of the transitions between bands has local peaks of 4.6 at 0.8 eV, 13 at 2.9 eV and 9.4 at 6.6 eV. For light polarised across c, the ε₂ of the transitions between bands is already over 1 at 0.3 eV, the lowest energy that is looked at, so no onset is given. A clear window, in which it stays under 1 just above the plasmon, is looked for only where the plasmon lies under 5 eV.", "Between 0.5 and 5 eV, a small sphere of it in water absorbs with its most prominent peak at 0.93 eV, where its cross-section for each volume is 21 μm² per μm³ and ε is −3.1 + 3.3i for the polarisation that absorbs most. By 5 eV that cross-section has risen further, to 37. The sphere's plasmon needs ε₁ near −3.5 and a small ε₂.", "From 0.32 eV to 0.92 eV the crystal is hyperbolic: ε₁ is negative for one polarisation and positive for another, and in both larger in size than ε₂. The loss matters least at 0.50 eV, where ε is −42 + 12i across c and 14 + 2.2i along c. Its lower end is set by the positive ε₁, and just beyond it ε is 3.5 + 4.6i along c. Its upper end is set by the negative ε₁, and just beyond it ε is −3.1 + 3.3i across c."]}, "run_times": {"this_property": ["r²SCAN single point with independent-particle optics (11 atoms, 512 k-points, 115 bands, k·p interpolation between the k-points): 60 s on 4 vCPUs (AMD EPYC)."]}}